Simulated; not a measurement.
{"material": "amorphous Al₀.₆Ti₀.₄O₁.₇ on GaSb", "family": "amorphous insulators on silicon, germanium and other cubic channels", "design": {"channel": "GaSb", "host": "Al", "guest": "Ti", "share": 0.4, "nitrogen": 0}, "what": "one periodic stack of amorphous Al₀.₆Ti₀.₄O₁.₇ and GaSb(001), with two interfaces", "formula": "Al38Ga48Ti25O119Sb40", "method": "A stack is periodic, with two abrupt interfaces on GaSb(001), and has no native oxide, interlayer, hydrogen or fixed charge. Both of the channel's faces end in Ga. The insulator has just enough extra anions to take the electrons of the faces' cut bonds. The insulator was melted and quenched between the faces by the learned potential PET-MAD, with every mass set to 25 u, under restraints that keep the channel whole, its back bonds free of anions, the anions apart and the film unpolarised. Then r²SCAN relaxed it for up to about eight steps at one k-point, with the channel's inner planes held, and lined up the two sides by the potentials at their atoms. The insulator's edges are medians over 6 cells of the glass alone, which PET-MAD quenched and r²SCAN relaxed. They are from PBE0 with 1/ε∞ of exact exchange, in one snapshot of PET-MAD's zero-point and 300 K vibrations. The channel's edges are HSE06's at r²SCAN's lattice, with the valence edge raised as spin–orbit coupling raises r²SCAN's. The code is our DFT code, but for the channel's lattice and spin–orbit shift and the glass's ε∞, which are VASP's.", "check_against_measurements": {"summary": "This method failed its check, against internal photoemission from one group on 12 channels and photoemission from seven groups on silicon. Between channels, a change in the insulator's conduction edge over the channel's valence edge was 0.68 eV off (root mean square), where 0.5 was allowed and predicting no change gives 0.70. A change of insulator was 0.69 eV off for electrons, against 0.64, and 0.87 for holes, against 0.92. Without silica, both were about twice as far off as predicting no change. Against internal photoemission, the conduction edges of insulators other than silica lay 0.5 eV too low on silicon, on average, and 0.5 eV too high on germanium. Barriers for holes were 0.7 eV too high on average, and Al₂O₃'s and HfO₂'s on silicon 0.9 to 2.3 eV too high. Nine of the alloy channels weren't compared, SiGe among them. The channel's gap, which the barrier for electrons subtracts, is unchecked, as are the density, the permittivity and the bonds.", "properties": {}}, "caveats": ["The potential feels no long-range field, and it sets where the ions near the interface end up, and so the interface's dipole. Melting eight pairs again in r²SCAN moved their mean barriers by up to 0.7 eV, and the standard errors leave that out.", "A stack has a gap if r²SCAN gives it over 0.3 eV at its one k-point. The others are averaged in, and the mean is unsound if they are the majority.", "By our own rule, a cell is partly crystallised if its cations' strongest Bragg peak is over half a perfect crystal's. Glassy ones have 0.15 to 0.4 of it, and some lie between.", "The hybrid's gaps of these glasses can miss those of real films by about 2 eV either way. Silica's is 9.9 eV against a measured 8.9 (Afanas'ev and Stesmans, 2000)."], "against_photoemission": "This very pair wasn't compared. In the check's Al₂O₃ on GaSb, the insulator's conduction edge over the channel's valence edge is within 0.1 eV of one group's measured value, and the barrier for holes is 1.14 eV above what follows from that group's gap of the insulator. This design may miss by another amount.", "this_stack": {"electron_barrier_ev": 1.661, "hole_barrier_ev": 3.676, "r2scan_gap_at_one_k_point_ev": 0.925}, "mean_of_all_stacks": {"electron_barrier_ev": 1.525, "hole_barrier_ev": 3.812, "percent_with_a_gap": 100.0}, "partly_crystallised": false, "strongest_bragg_peak_of_the_cations": 0.155, "mean_atom_of_the_channel_faces": {"bonds_to_insulator_anions": 1.875, "bonds_to_insulator_cations": 0.188, "bonds_along_the_face": 0.0, "share_with_under_four_bonds": 0.125}, "largest_force_left_ev_angstrom": 0.041, "quench_ps": 13.8, "structure_from_learned_potential": {"lattice_angstrom": [[12.272, 0.0, 0.0], [0.0, 12.272, 0.0], [0.0, 0.0, 32.929]], "sites_fractional": [["Ga", 0.9622, 0.9731, 0.4536], ["Ga", 0.2206, 0.2291, 0.4824], ["Ga", 0.0224, 0.502, 0.4736], ["Ga", 0.2591, 0.7943, 0.4644], ["Ga", 0.4863, 0.9693, 0.4707], ["Ga", 0.7228, 0.232, 0.4511], ["Ga", 0.5166, 0.5157, 0.464], ["Ga", 0.7719, 0.7825, 0.4661], ["Sb", 0.1239, 0.3626, 0.4238], ["Sb", 0.3745, 0.1256, 0.4302], ["Sb", 0.1227, 0.8805, 0.4138], ["Sb", 0.3688, 0.6317, 0.4237], ["Sb", 0.6204, 0.3864, 0.4133], ["Sb", 0.8642, 0.1212, 0.4103], ["Sb", 0.6212, 0.8706, 0.4175], ["Sb", 0.8797, 0.6221, 0.4264], ["Ga", 1.0, 0.2507, 0.3722], ["Ga", 0.2572, 0.0099, 0.3747], ["Ga", 0.9976, 0.7425, 0.3739], ["Ga", 0.2487, 0.4955, 0.3758], ["Ga", 0.4919, 0.2464, 0.3749], ["Ga", 0.7391, 0.992, 0.3694], ["Ga", 0.4968, 0.7457, 0.3729], ["Ga", 0.7589, 0.5074, 0.373], ["Sb", 0.125, 0.125, 0.3261], ["Sb", 0.375, 0.375, 0.3261], ["Sb", 0.125, 0.625, 0.3261], ["Sb", 0.375, 0.875, 0.3261], ["Sb", 0.625, 0.125, 0.3261], ["Sb", 0.875, 0.375, 0.3261], ["Sb", 0.625, 0.625, 0.3261], ["Sb", 0.875, 0.875, 0.3261], ["Ga", 0.0, 0.0, 0.2795], ["Ga", 0.25, 0.25, 0.2795], ["Ga", 0.0, 0.5, 0.2795], ["Ga", 0.25, 0.75, 0.2795], ["Ga", 0.5, 0.0, 0.2795], ["Ga", 0.75, 0.25, 0.2795], ["Ga", 0.5, 0.5, 0.2795], ["Ga", 0.75, 0.75, 0.2795], ["Sb", 0.125, 0.375, 0.2329], ["Sb", 0.375, 0.125, 0.2329], ["Sb", 0.125, 0.875, 0.2329], ["Sb", 0.375, 0.625, 0.2329], ["Sb", 0.625, 0.375, 0.2329], ["Sb", 0.875, 0.125, 0.2329], ["Sb", 0.625, 0.875, 0.2329], ["Sb", 0.875, 0.625, 0.2329], ["Ga", 0.0, 0.25, 0.1863], ["Ga", 0.25, 0.0, 0.1863], ["Ga", 0.0, 0.75, 0.1863], ["Ga", 0.25, 0.5, 0.1863], ["Ga", 0.5, 0.25, 0.1863], ["Ga", 0.75, 0.0, 0.1863], ["Ga", 0.5, 0.75, 0.1863], ["Ga", 0.75, 0.5, 0.1863], ["Sb", 0.125, 0.125, 0.1398], ["Sb", 0.375, 0.375, 0.1398], ["Sb", 0.125, 0.625, 0.1398], ["Sb", 0.375, 0.875, 0.1398], ["Sb", 0.625, 0.125, 0.1398], ["Sb", 0.875, 0.375, 0.1398], ["Sb", 0.625, 0.625, 0.1398], ["Sb", 0.875, 0.875, 0.1398], ["Ga", 0.0017, 0.9998, 0.0924], ["Ga", 0.2563, 0.2434, 0.0909], ["Ga", 0.9983, 0.5019, 0.0915], ["Ga", 0.2473, 0.752, 0.0966], ["Ga", 0.4992, 0.0046, 0.0936], ["Ga", 0.7455, 0.2554, 0.0921], ["Ga", 0.5076, 0.4948, 0.0941], ["Ga", 0.7598, 0.7393, 0.0915], ["Sb", 0.1322, 0.3791, 0.0482], ["Sb", 0.3874, 0.1236, 0.0406], ["Sb", 0.1352, 0.8708, 0.0468], ["Sb", 0.3717, 0.6211, 0.0558], ["Sb", 0.6349, 0.3886, 0.0424], ["Sb", 0.87, 0.1245, 0.0487], ["Sb", 0.6273, 0.8722, 0.0532], ["Sb", 0.8872, 0.6202, 0.037], ["Ga", 0.0146, 0.2386, 0.0089], ["Ga", 0.2968, 0.9523, 0.0016], ["Ga", 0.0558, 0.7173, 0.997], ["Ga", 0.2481, 0.517, 0.0047], ["Ga", 0.5158, 0.262, 0.9956], ["Ga", 0.7743, 0.9629, 0.0087], ["Ga", 0.4912, 0.751, 0.0138], ["Ga", 0.7855, 0.4725, 0.9855], ["Ti", 0.9058, 0.3055, 0.9187], ["O", 0.7298, 0.5324, 0.9355], ["Al", 0.0326, 0.8561, 0.5938], ["Ti", 0.0562, 0.2705, 0.6372], ["O", 0.7987, 0.6598, 0.8669], ["O", 0.4023, 0.5386, 0.6507], ["Ti", 0.6033, 0.6397, 0.932], ["O", 0.4844, 0.586, 0.7473], ["Ti", 0.3133, 0.5677, 0.6034], ["Al", 0.9677, 0.8514, 0.6836], ["Al", 0.9287, 0.0426, 0.7983], ["O", 0.1107, 0.334, 0.5884], ["O", 0.2875, 0.9596, 0.8046], ["O", 0.8151, 0.6261, 0.5975], ["O", 0.3631, 0.8858, 0.4892], ["O", 0.9174, 0.2676, 0.6414], ["O", 0.4784, 0.7452, 0.5398], ["Ti", 0.3531, 0.8151, 0.545], ["Ti", 0.5875, 0.9633, 0.6301], ["O", 0.9626, 0.1544, 0.7645], ["O", 0.2113, 0.5838, 0.6836], ["O", 0.7083, 0.9909, 0.6577], ["Al", 0.8323, 0.2164, 0.7542], ["Al", 0.4263, 0.6343, 0.8688], ["Ti", 0.1928, 0.4648, 0.8546], ["Ti", 0.2103, 0.7363, 0.7032], ["Ti", 0.8191, 0.7686, 0.7601], ["Ti", 0.8272, 0.4939, 0.7205], ["O", 0.149, 0.6095, 0.977], ["O", 0.9435, 0.8042, 0.6329], ["O", 0.093, 0.1731, 0.681], ["Al", 0.3022, 0.0138, 0.8942], ["Ti", 0.3108, 0.0964, 0.708], ["O", 0.1836, 0.1289, 0.5278], ["O", 0.303, 0.4097, 0.8104], ["O", 0.0454, 0.7972, 0.9475], ["O", 0.2188, 0.8995, 0.8764], ["O", 0.0444, 0.7194, 0.5743], ["O", 0.5253, 0.4375, 0.7], ["O", 0.3652, 0.7337, 0.8293], ["Al", 0.4198, 0.3266, 0.8153], ["Al", 0.2214, 0.5888, 0.9265], ["O", 0.3248, 0.193, 0.6006], ["O", 0.5261, 0.5267, 0.8975], ["O", 0.4227, 0.925, 0.903], ["O", 0.7066, 0.7486, 0.5135], ["Al", 0.0789, 0.5255, 0.6781], ["O", 0.7251, 0.0029, 0.9591], ["O", 0.9637, 0.6949, 0.7829], ["O", 0.3133, 0.55, 0.879], ["Al", 0.8095, 0.25, 0.6756], ["O", 0.4692, 0.3539, 0.8645], ["O", 0.1864, 0.0819, 0.7468], ["O", 0.2888, 0.6986, 0.5788], ["Ti", 0.3664, 0.5474, 0.7083], ["O", 0.0637, 0.7546, 0.7017], ["O", 0.214, 0.7637, 0.5165], ["O", 0.9391, 0.1964, 0.5541], ["O", 0.3073, 0.6643, 0.7453], ["O", 0.8481, 0.3304, 0.7189], ["Al", 0.6511, 0.224, 0.5251], ["Al", 0.7862, 0.525, 0.8839], ["O", 0.4905, 0.5827, 0.8248], ["O", 0.682, 0.8065, 0.7728], ["O", 0.881, 0.4185, 0.8871], ["O", 0.884, 0.8702, 0.4769], ["O", 0.1241, 0.5549, 0.5111], ["O", 0.3996, 0.4911, 0.5724], ["O", 0.8844, 0.8715, 0.9948], ["Al", 0.7623, 0.405, 0.8016], ["Al", 0.5205, 0.9937, 0.8674], ["O", 0.1377, 0.3027, 0.8378], ["Al", 0.416, 0.1939, 0.6428], ["Ti", 0.6067, 0.8249, 0.5412], ["O", 0.8323, 0.1645, 0.91], ["O", 0.8888, 0.4718, 0.7928], ["Ti", 0.2115, 0.2206, 0.5718], ["O", 0.0181, 0.9385, 0.781], ["O", 0.0059, 0.014, 0.9329], ["O", 0.2373, 0.8749, 0.7271], ["Al", 0.1356, 0.8087, 0.9054], ["O", 0.0189, 0.9807, 0.6804], ["O", 0.7056, 0.4658, 0.7559], ["O", 0.1789, 0.5304, 0.5816], ["O", 0.7704, 0.295, 0.5029], ["O", 0.6821, 0.76, 0.9198], ["O", 0.8154, 0.4009, 0.5804], ["O", 0.499, 0.9151, 0.6702], ["Ti", 0.0297, 0.0814, 0.5417], ["O", 0.9866, 0.9546, 0.5608], ["O", 0.2527, 0.733, 0.9207], ["Ti", 0.6678, 0.9454, 0.7954], ["Al", 0.1585, 0.6589, 0.549], ["Ti", 0.0034, 0.8075, 0.8176], ["O", 0.5986, 0.0872, 0.8938], ["O", 0.201, 0.1211, 0.9001], ["Al", 0.1291, 0.4304, 0.5455], ["Al", 0.9096, 0.0462, 0.8935], ["O", 0.0122, 0.0749, 0.4889], ["O", 0.3019, 0.2347, 0.683], ["Al", 0.2673, 0.8372, 0.8313], ["O", 0.6991, 0.461, 0.8459], ["Al", 0.3926, 0.0638, 0.8025], ["O", 0.5643, 0.5115, 0.5136], ["Al", 0.1617, 0.2519, 0.8867], ["Al", 0.757, 0.9959, 0.7074], ["O", 0.0403, 0.775, 0.8681], ["Al", 0.2229, 0.2962, 0.7951], ["O", 0.2279, 0.3317, 0.526], ["Ti", 0.7595, 0.5031, 0.6142], ["O", 0.5271, 0.1068, 0.6164], ["Al", 0.3804, 0.8093, 0.9299], ["O", 0.6482, 0.8907, 0.8523], ["Al", 0.1158, 0.0398, 0.6493], ["O", 0.7883, 0.0303, 0.7872], ["Ti", 0.8784, 0.3211, 0.5407], ["O", 0.3908, 0.0744, 0.8577], ["O", 0.9966, 0.5637, 0.6396], ["O", 0.3927, 0.8368, 0.9826], ["O", 0.6964, 0.2737, 0.6464], ["Ti", 0.3942, 0.4085, 0.9145], ["Al", 0.5332, 0.4518, 0.5593], ["O", 0.6278, 0.8603, 0.594], ["O", 0.8464, 0.8739, 0.7169], ["O", 0.3117, 0.4266, 0.7259], ["O", 0.7706, 0.2675, 0.7962], ["Al", 0.2203, 0.3361, 0.7041], ["Ti", 0.1718, 0.9346, 0.7674], ["O", 0.2851, 0.7765, 0.6593], ["Al", 0.5101, 0.003, 0.7123], ["Al", 0.4066, 0.6482, 0.7861], ["Al", 0.5555, 0.4638, 0.8464], ["O", 0.1205, 0.3854, 0.6707], ["O", 0.2643, 0.0197, 0.6631], ["O", 0.5682, 0.9488, 0.5159], ["Ti", 0.0035, 0.5497, 0.7792], ["Ti", 0.6155, 0.2263, 0.605], ["O", 0.1062, 0.1362, 0.6061], ["O", 0.4416, 0.3253, 0.9533], ["O", 0.4696, 0.7137, 0.91], ["O", 0.1571, 0.8017, 0.8005], ["Al", 0.9463, 0.6688, 0.6121], ["O", 0.0425, 0.2607, 0.9158], ["O", 0.4865, 0.3129, 0.6302], ["O", 0.8086, 0.6436, 0.7324], ["O", 0.3477, 0.2102, 0.7955], ["O", 0.2632, 0.3493, 0.8967], ["O", 0.6122, 0.1664, 0.4795], ["O", 0.1202, 0.5246, 0.8102], ["O", 0.5337, 0.3888, 0.7933], ["O", 0.5315, 0.01, 0.8112], ["O", 0.5663, 0.6503, 0.9829], ["Ti", 0.6897, 0.1221, 0.9326], ["O", 0.4567, 0.1212, 0.6877], ["Al", 0.5147, 0.4417, 0.6483], ["O", 0.6042, 0.4908, 0.6071], ["O", 0.9927, 0.4043, 0.5196], ["O", 0.9639, 0.0639, 0.8473], ["Al", 0.9359, 0.8899, 0.9473], ["O", 0.9965, 0.5161, 0.7237], ["O", 0.8565, 0.9062, 0.9016], ["Al", 0.1313, 0.077, 0.9451], ["O", 0.7778, 0.4929, 0.6699], ["O", 0.799, 0.1352, 0.7098], ["O", 0.1512, 0.2895, 0.7487], ["O", 0.8808, 0.355, 0.9707], ["Al", 0.0772, 0.1684, 0.734], ["O", 0.12, 0.5264, 0.8956], ["O", 0.3167, 0.5059, 0.9542], ["O", 0.3623, 0.907, 0.5873], ["O", 0.6341, 0.9897, 0.7371], ["Ti", 0.7611, 0.8032, 0.875], ["Al", 0.2837, 0.8966, 0.6316], ["O", 0.5701, 0.3131, 0.5549], ["O", 0.403, 0.0291, 0.7475], ["O", 0.1189, 0.1532, 0.9881], ["O", 0.1454, 0.9176, 0.6164], ["O", 0.7027, 0.1615, 0.5682], ["O", 0.8517, 0.8359, 0.8179], ["Al", 0.5645, 0.4651, 0.7489], ["O", 0.2417, 0.979, 0.9497], ["O", 0.6368, 0.213, 0.9695]]}, "structure_after_r2scan": {"lattice_angstrom": [[12.272, 0.0, 0.0], [0.0, 12.272, 0.0], [0.0, 0.0, 32.929]], "sites_fractional": [["Ga", 0.958, 0.9751, 0.4534], ["Ga", 0.2154, 0.2331, 0.4815], ["Ga", 0.0183, 0.505, 0.4723], ["Ga", 0.2575, 0.7955, 0.4628], ["Ga", 0.4833, 0.9742, 0.4704], ["Ga", 0.7192, 0.2331, 0.4501], ["Ga", 0.5185, 0.5194, 0.463], ["Ga", 0.7703, 0.7848, 0.4664], ["Sb", 0.1201, 0.3639, 0.4236], ["Sb", 0.3702, 0.1283, 0.4309], ["Sb", 0.1199, 0.8839, 0.4139], ["Sb", 0.3676, 0.633, 0.4241], ["Sb", 0.6192, 0.3879, 0.4123], ["Sb", 0.8603, 0.1213, 0.41], ["Sb", 0.6187, 0.8731, 0.4183], ["Sb", 0.8768, 0.6243, 0.4266], ["Ga", 0.9979, 0.2493, 0.3719], ["Ga", 0.2565, 0.0102, 0.3743], ["Ga", 0.9975, 0.7434, 0.3738], ["Ga", 0.2489, 0.4956, 0.3757], ["Ga", 0.4904, 0.2459, 0.3746], ["Ga", 0.7372, 0.9908, 0.369], ["Ga", 0.4972, 0.7458, 0.3729], ["Ga", 0.7597, 0.5084, 0.3724], ["Sb", 0.125, 0.125, 0.3261], ["Sb", 0.375, 0.375, 0.3261], ["Sb", 0.125, 0.625, 0.3261], ["Sb", 0.375, 0.875, 0.3261], ["Sb", 0.625, 0.125, 0.3261], ["Sb", 0.875, 0.375, 0.3261], ["Sb", 0.625, 0.625, 0.3261], ["Sb", 0.875, 0.875, 0.3261], ["Ga", 0.0, 0.0, 0.2795], ["Ga", 0.25, 0.25, 0.2795], ["Ga", 0.0, 0.5, 0.2795], ["Ga", 0.25, 0.75, 0.2795], ["Ga", 0.5, 0.0, 0.2795], ["Ga", 0.75, 0.25, 0.2795], ["Ga", 0.5, 0.5, 0.2795], ["Ga", 0.75, 0.75, 0.2795], ["Sb", 0.125, 0.375, 0.2329], ["Sb", 0.375, 0.125, 0.2329], ["Sb", 0.125, 0.875, 0.2329], ["Sb", 0.375, 0.625, 0.2329], ["Sb", 0.625, 0.375, 0.2329], ["Sb", 0.875, 0.125, 0.2329], ["Sb", 0.625, 0.875, 0.2329], ["Sb", 0.875, 0.625, 0.2329], ["Ga", 0.0, 0.25, 0.1863], ["Ga", 0.25, 0.0, 0.1863], ["Ga", 0.0, 0.75, 0.1863], ["Ga", 0.25, 0.5, 0.1863], ["Ga", 0.5, 0.25, 0.1863], ["Ga", 0.75, 0.0, 0.1863], ["Ga", 0.5, 0.75, 0.1863], ["Ga", 0.75, 0.5, 0.1863], ["Sb", 0.125, 0.125, 0.1398], ["Sb", 0.375, 0.375, 0.1398], ["Sb", 0.125, 0.625, 0.1398], ["Sb", 0.375, 0.875, 0.1398], ["Sb", 0.625, 0.125, 0.1398], ["Sb", 0.875, 0.375, 0.1398], ["Sb", 0.625, 0.625, 0.1398], ["Sb", 0.875, 0.875, 0.1398], ["Ga", 0.999, 0.0011, 0.0921], ["Ga", 0.2572, 0.2433, 0.091], ["Ga", 0.9962, 0.5025, 0.0909], ["Ga", 0.2448, 0.7539, 0.0967], ["Ga", 0.4981, 0.0059, 0.0938], ["Ga", 0.7445, 0.2575, 0.0915], ["Ga", 0.5057, 0.4965, 0.0943], ["Ga", 0.7594, 0.7396, 0.0916], ["Sb", 0.1335, 0.3798, 0.0475], ["Sb", 0.386, 0.1228, 0.0396], ["Sb", 0.1319, 0.8714, 0.0461], ["Sb", 0.3691, 0.6226, 0.0557], ["Sb", 0.6297, 0.3904, 0.0417], ["Sb", 0.8657, 0.1238, 0.0468], ["Sb", 0.6245, 0.8714, 0.0538], ["Sb", 0.8826, 0.6208, 0.036], ["Ga", 0.0283, 0.2242, 0.0127], ["Ga", 0.2927, 0.9529, 0.0013], ["Ga", 0.0515, 0.7186, 0.9972], ["Ga", 0.2464, 0.5209, 0.0041], ["Ga", 0.5097, 0.2645, 0.995], ["Ga", 0.7634, 0.9646, 0.007], ["Ga", 0.4873, 0.7535, 0.014], ["Ga", 0.7716, 0.479, 0.9849], ["Ti", 0.897, 0.3097, 0.9202], ["O", 0.7197, 0.5383, 0.9341], ["Al", 0.0242, 0.8601, 0.5927], ["Ti", 0.0518, 0.276, 0.6369], ["O", 0.7921, 0.6622, 0.8664], ["O", 0.3898, 0.5398, 0.6491], ["Ti", 0.5949, 0.6438, 0.9309], ["O", 0.4768, 0.5896, 0.7466], ["Ti", 0.312, 0.5701, 0.5996], ["Al", 0.9598, 0.8563, 0.6829], ["Al", 0.9225, 0.0484, 0.799], ["O", 0.1071, 0.3387, 0.588], ["O", 0.2798, 0.9626, 0.8029], ["O", 0.8102, 0.6295, 0.5968], ["O", 0.3602, 0.8877, 0.4879], ["O", 0.9129, 0.2765, 0.6415], ["O", 0.4738, 0.748, 0.5399], ["Ti", 0.3483, 0.8196, 0.5433], ["Ti", 0.5856, 0.9686, 0.6297], ["O", 0.9569, 0.1589, 0.7647], ["O", 0.2012, 0.5878, 0.6866], ["O", 0.7067, 0.9975, 0.6569], ["Al", 0.8268, 0.2211, 0.7541], ["Al", 0.4173, 0.6375, 0.8682], ["Ti", 0.1832, 0.4669, 0.8552], ["Ti", 0.2021, 0.7415, 0.7027], ["Ti", 0.8125, 0.7725, 0.7599], ["Ti", 0.8197, 0.497, 0.7203], ["O", 0.1458, 0.6121, 0.9769], ["O", 0.9368, 0.8069, 0.6323], ["O", 0.0857, 0.1772, 0.6805], ["Al", 0.2967, 0.0164, 0.8935], ["Ti", 0.3048, 0.0993, 0.7071], ["O", 0.1752, 0.1331, 0.5268], ["O", 0.2917, 0.41, 0.811], ["O", 0.0409, 0.7991, 0.9473], ["O", 0.2129, 0.9036, 0.8749], ["O", 0.0395, 0.7231, 0.5736], ["O", 0.5196, 0.4446, 0.698], ["O", 0.3583, 0.7379, 0.8284], ["Al", 0.4103, 0.3295, 0.8144], ["Al", 0.2158, 0.5934, 0.9261], ["O", 0.3184, 0.1946, 0.6], ["O", 0.5152, 0.529, 0.897], ["O", 0.4188, 0.93, 0.9025], ["O", 0.7023, 0.7552, 0.5138], ["Al", 0.0719, 0.5277, 0.6783], ["O", 0.7031, 0.0041, 0.959], ["O", 0.9572, 0.6994, 0.7826], ["O", 0.3027, 0.5553, 0.878], ["Al", 0.8051, 0.2553, 0.6755], ["O", 0.4592, 0.357, 0.8635], ["O", 0.1797, 0.085, 0.7456], ["O", 0.2835, 0.7027, 0.5775], ["Ti", 0.3581, 0.5532, 0.7076], ["O", 0.0556, 0.7619, 0.7024], ["O", 0.2101, 0.767, 0.5151], ["O", 0.935, 0.2029, 0.5552], ["O", 0.3024, 0.6708, 0.7448], ["O", 0.843, 0.3351, 0.7191], ["Al", 0.6488, 0.225, 0.5246], ["Al", 0.778, 0.5269, 0.8832], ["O", 0.4815, 0.5855, 0.8244], ["O", 0.6757, 0.8115, 0.7725], ["O", 0.8711, 0.4188, 0.8863], ["O", 0.8856, 0.8684, 0.4774], ["O", 0.1193, 0.5584, 0.5102], ["O", 0.399, 0.494, 0.569], ["O", 0.8738, 0.8743, 0.9932], ["Al", 0.7522, 0.409, 0.801], ["Al", 0.5134, 0.9986, 0.8664], ["O", 0.1273, 0.3012, 0.8392], ["Al", 0.4104, 0.1974, 0.6416], ["Ti", 0.6013, 0.8291, 0.5414], ["O", 0.8272, 0.1657, 0.912], ["O", 0.878, 0.4775, 0.792], ["Ti", 0.2049, 0.2237, 0.5712], ["O", 0.0105, 0.9433, 0.7818], ["O", 0.0018, 0.0157, 0.9332], ["O", 0.2324, 0.8796, 0.7262], ["Al", 0.1317, 0.8143, 0.9056], ["O", 0.0104, 0.9858, 0.6796], ["O", 0.6965, 0.4689, 0.7551], ["O", 0.1764, 0.5332, 0.5802], ["O", 0.7676, 0.2959, 0.5025], ["O", 0.6746, 0.765, 0.9187], ["O", 0.8083, 0.4041, 0.5802], ["O", 0.4976, 0.9205, 0.6697], ["Ti", 0.022, 0.0863, 0.5407], ["O", 0.979, 0.9594, 0.5602], ["O", 0.2479, 0.7375, 0.9204], ["Ti", 0.6617, 0.9501, 0.7953], ["Al", 0.1539, 0.6634, 0.5476], ["Ti", 0.997, 0.812, 0.8178], ["O", 0.5946, 0.0938, 0.8905], ["O", 0.1963, 0.1244, 0.9014], ["Al", 0.1248, 0.4338, 0.5443], ["Al", 0.9046, 0.0505, 0.8942], ["O", 0.0023, 0.0819, 0.4883], ["O", 0.2956, 0.2383, 0.6827], ["Al", 0.26, 0.8405, 0.83], ["O", 0.6893, 0.4656, 0.8451], ["Al", 0.3848, 0.0667, 0.8015], ["O", 0.5701, 0.515, 0.5123], ["Al", 0.1517, 0.255, 0.8888], ["Al", 0.7526, 0.001, 0.707], ["O", 0.0365, 0.7805, 0.868], ["Al", 0.2119, 0.2965, 0.7963], ["O", 0.2228, 0.3345, 0.5255], ["Ti", 0.7535, 0.5073, 0.6136], ["O", 0.5227, 0.1111, 0.6158], ["Al", 0.3754, 0.8145, 0.9296], ["O", 0.6429, 0.8948, 0.8512], ["Al", 0.1082, 0.0445, 0.6487], ["O", 0.7825, 0.035, 0.7878], ["Ti", 0.8738, 0.326, 0.54], ["O", 0.3828, 0.0772, 0.8565], ["O", 0.993, 0.5676, 0.6391], ["O", 0.3899, 0.8388, 0.9824], ["O", 0.6905, 0.2775, 0.647], ["Ti", 0.3867, 0.4114, 0.9143], ["Al", 0.5338, 0.4552, 0.5574], ["O", 0.6234, 0.863, 0.5946], ["O", 0.8397, 0.8784, 0.7167], ["O", 0.3078, 0.4312, 0.7262], ["O", 0.7628, 0.2717, 0.7957], ["Al", 0.2163, 0.3402, 0.7048], ["Ti", 0.1638, 0.9375, 0.7663], ["O", 0.2753, 0.7799, 0.6582], ["Al", 0.5061, 0.0088, 0.7117], ["Al", 0.4003, 0.6525, 0.7855], ["Al", 0.5456, 0.4665, 0.846], ["O", 0.1167, 0.3892, 0.6711], ["O", 0.2566, 0.023, 0.6621], ["O", 0.5592, 0.9527, 0.5173], ["Ti", 0.9942, 0.5537, 0.7789], ["Ti", 0.6117, 0.2307, 0.6047], ["O", 0.1004, 0.1412, 0.606], ["O", 0.4306, 0.3264, 0.953], ["O", 0.4628, 0.7183, 0.9086], ["O", 0.15, 0.8048, 0.7992], ["Al", 0.9418, 0.6716, 0.6114], ["O", 0.0371, 0.2657, 0.9205], ["O", 0.4799, 0.3166, 0.6292], ["O", 0.8021, 0.6472, 0.7328], ["O", 0.3384, 0.2121, 0.795], ["O", 0.2529, 0.3546, 0.897], ["O", 0.6105, 0.166, 0.4793], ["O", 0.1081, 0.5234, 0.8103], ["O", 0.5234, 0.3923, 0.7919], ["O", 0.5236, 0.0121, 0.8102], ["O", 0.5606, 0.6533, 0.9819], ["Ti", 0.6813, 0.1251, 0.9314], ["O", 0.4498, 0.1251, 0.6867], ["Al", 0.5057, 0.4464, 0.6466], ["O", 0.598, 0.4944, 0.6064], ["O", 0.9885, 0.4076, 0.519], ["O", 0.9577, 0.0706, 0.848], ["Al", 0.931, 0.8911, 0.9468], ["O", 0.987, 0.5195, 0.7233], ["O", 0.8502, 0.9108, 0.9017], ["Al", 0.1297, 0.0728, 0.9456], ["O", 0.7735, 0.4969, 0.6692], ["O", 0.7947, 0.1402, 0.7097], ["O", 0.1446, 0.2928, 0.7489], ["O", 0.8609, 0.3634, 0.9691], ["Al", 0.0705, 0.1723, 0.7334], ["O", 0.112, 0.531, 0.8958], ["O", 0.3138, 0.5117, 0.9532], ["O", 0.3524, 0.9109, 0.5859], ["O", 0.6298, 0.9957, 0.7364], ["Ti", 0.755, 0.8063, 0.8746], ["Al", 0.2739, 0.9, 0.63], ["O", 0.5678, 0.3157, 0.554], ["O", 0.3976, 0.0334, 0.7465], ["O", 0.129, 0.138, 0.9911], ["O", 0.1359, 0.922, 0.6159], ["O", 0.6984, 0.164, 0.5686], ["O", 0.8451, 0.8386, 0.818], ["Al", 0.5555, 0.4679, 0.7474], ["O", 0.2383, 0.9729, 0.9481], ["O", 0.6284, 0.2209, 0.9664]]}, "definitions": "The barrier for holes is the channel's valence edge less the insulator's, and that for electrons is the insulator's conduction edge less the channel's. By our own rule, the glass's valence edge passes over one filled level for every 20 anions, which in oxides usually puts it 0.2 to 0.7 eV under the highest, and with nitrogen can put it further. Its conduction edge passes over up to as many empty levels that are spread over fewer than ten atoms.", "run_times": ["r²SCAN and HSE06 on the channel's crystal in our DFT code (8 atoms): 64 s on 16 vCPUs (AMD EPYC).", "melt, quench and vibrations of the glass with PET-MAD, 6 runs (116 atoms): 2,642 to 3,675 s each on 4 vCPUs (AMD EPYC).", "r²SCAN relaxation of the glass in our DFT code, 6 runs (116 atoms): 158 to 396 s each on 16 vCPUs (AMD EPYC, Intel Xeon).", "levels of the glass in our DFT code, once with HSE06 and twice with dielectric-dependent PBE0, 6 runs (116 atoms): 231 to 496 s each on 16 vCPUs (AMD EPYC, Intel Xeon).", "melt and quench of the insulator on the channel with PET-MAD, 10 runs (270 atoms): 803 to 1,779 s each on 16 vCPUs (AMD EPYC, Intel Xeon).", "r²SCAN relaxation of the stack in our DFT code, 10 runs (270 atoms): 273 to 785 s each on 16 vCPUs (AMD EPYC, Intel Xeon)."]}